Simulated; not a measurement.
{"compound": "C11H23ClGeN2", "formula": "C11H23ClGeN2", "g_per_mol": 291.4, "smiles": "CC(C)[N]1C(C(C)(C)C)=[N+](C(C)C)[Ge-]1[Cl]", "crystal": "The start is a measured structure (at 193 K, El Ezzi et al., 2015, doi:10.1021/om500903g; COD 4085233). Some of its sites were disordered, and only one of each was kept. As it's used here, it's in C2/c and is made of molecules, with 4 C11H23ClGeN2 in a primitive cell.", "method": "Plane-wave PAW DFT in VASP 6.6.1, at 520 eV, without spin–orbit coupling. rev-vdW-DF2 relaxed the crystal, with its cell and in its starting symmetry unless a mode at Γ proved clearly unstable, and the free molecule. r²SCAN-D4, r²SCAN+rVV10 and, in all but the dearest crystals, PBE0-D4 are single points on those structures. The compound is taken to stay this crystal and to evaporate whole: melting, other crystal forms, the loss of a ligand and decomposition weren't calculated, so a value doesn't show that it can be sublimed. Each molecule is in a cube that keeps it over 9 Å from its images, with a dipole correction. The crystal's k-mesh is 2×2×1 for its energies, in a primitive cell of 8.4×12.0×14.9 Å, and repeats over at least 10.5 Å for its relaxation. PBE0's exact exchange is cut off at 7 Å in both phases. No larger or smaller molecule was tried in the vapour. Its vibrations weren't calculated, so it has no vapour pressure, and the crystal's stability is untested.", "known_errors": ["In a check against measurements, rev-vdW-DF2 met our marks for enthalpies and temperatures, but missed our mark for changes between like compounds. They're mostly halides, carbonyls, cyclopentadienyls and β-diketonates, with no amide or alkoxide. Some vibrations, single points and gases' shapes were redone after its first scores.", "On 69 measured crystals the enthalpy's mean error was 13% in rev-vdW-DF2, 13% in r²SCAN-D4, 19% in r²SCAN+rVV10 and 11% in PBE0-D4, with biases of +8%, +3%, +17% and +3%. Part of that is the measurements', as two of one compound differ by 13% on average, in the 39 that have several. In rev-vdW-DF2 the change between 92 like pairs was off by 14 kJ/mol (81% of its mean size), with the right sign in 40 of the 53 changes of 10 kJ/mol or more.", "On 29, the kelvins at which a measured pressure is reached were off by 8%, 12%, 8% and 12%, in that order of methods, and the pressures by a mean 1.0, 1.6, 1.0 and 1.7 powers of ten. For the 16 metal-organics, hypothetical packings included, log10 of the calculated pressure over the measured one averaged +1.2, +1.9, +0.1 and +2.4, and 9 M(acac)3's entropies of sublimation were 12 to 20% too high, which r²SCAN+rVV10's high enthalpies offset.", "Hypothetical packings were off by 24% in 25 enthalpies and 15% in 6 temperatures, in rev-vdW-DF2. The worst temperature, ZrBr4's, was off by -44%.", "A second DFT program, our DFT code, repeated 44 early crystals' static energies on the same structures. It differed by a mean 1.5% in r²SCAN+rVV10, but was always lower in rev-vdW-DF2: by 4 to 7% for compounds with carbon, and by up to 18% for halides.", "In small crystals, 680 eV (six tested) or finer grids (five) moved the static energies by 0.6% at most. Another 3 Å on the least vacuum and the mesh's least repeat (eleven) moved them by up to 0.3%, or 2% in SbI3. A larger cell for the vibrations moved six crystals' entropies by up to 1.6%, and their lowest optical modes by up to 7%, but in 39 whose first cell had forces of over 0.04 eV/Å it moved the entropy by up to 6%, and in 17 of those a low mode by 10 to 58%. ", "For a random 30 early molecules of over 35 atoms, a longer search of the gas's shapes, from another seed, gained at most 0.6 kJ/mol (0.3% of the static energy). "], "spin": {"net_unpaired_electrons": "0", "about": "No other spin of the crystal's own molecule was calculated."}, "sublimation": [{"change": "C11H23ClGeN2, crystal → C11H23ClGeN2, gas", "static_energy_kJ_per_mol": {"rev-vdW-DF2": 108.6, "r²SCAN-D4": 98.4, "r²SCAN+rVV10": 112.0, "PBE0-D4": 96.4, "range": "15.6 kJ/mol, 15% of their mean size"}, "enthalpy_at_298_K_kJ_per_mol_guessed_as_2RT_less": {"rev-vdW-DF2": 103.7, "r²SCAN-D4": 93.4, "r²SCAN+rVV10": 107.0, "PBE0-D4": 91.4, "range": "15.6 kJ/mol, 16% of their mean size"}}], "parts_of_the_first_static_energy_kJ_per_mol": {"parting_the_rigid_molecules_in_rev-vdW-DF2": 113.4, "their_relaxing_in_the_gas_in_rev-vdW-DF2": -4.8, "the_D4_term_of_r²SCAN-D4": 59.0, "the_D4_term_of_PBE0-D4": 95.4}, "in_rev-vdW-DF2": {"mean_bonds_Å": {"measured": {"Ge–Cl": 2.272, "Ge–N": 1.982}, "relaxed_crystal": {"Ge–Cl": 2.309, "Ge–N": 2.017}, "gas": {"Ge–Cl": 2.282, "Ge–N": 2.033}}, "crystal": {"density_g_per_cm3": 1.371, "short_contacts_between_molecules_Å": {"Ge···H": 3.19, "Cl···H": 2.82, "H···H": 2.25}, "space_group": "C2/c", "hall_symbol": "-C 2yc", "cell_Å_and_degrees": [22.558, 8.382, 14.94, 90.0, 91.315, 90.0], "fractional_sites": "Ge 0.8444 0.5056 0.5588; Cl 0.8933 0.7395 0.5256; N 0.8339 0.4233 0.4333; N 0.9088 0.3551 0.5180; C 0.8802 0.3222 0.4403; C 0.8111 0.6256 0.3190; C 0.7302 0.4736 0.3955; C 0.9241 0.1544 0.6368; C 0.9888 0.3993 0.6255; C 0.9074 0.2752 0.2804; C 0.9478 0.0895 0.3943; C 0.8396 0.0820 0.3613; C 0.7932 0.4655 0.3601; C 0.9534 0.2728 0.5734; C 0.8938 0.1941 0.3705; H 0.8076 0.7218 0.3688; H 0.7822 0.6541 0.2607; H 0.8574 0.6222 0.2971; H 0.7166 0.3576 0.4231; H 0.6985 0.5079 0.3417; H 0.7272 0.5641 0.4488; H 0.8909 0.2161 0.6774; H 0.9575 0.1014 0.6830; H 0.9019 0.0568 0.6000; H 0.9597 0.4676 0.6699; H 0.5102 0.9828 0.5795; H 0.5237 0.8418 0.6671; H 0.8704 0.3455 0.2522; H 0.9181 0.1829 0.2307; H 0.9463 0.3541 0.2882; H 0.9893 0.1585 0.3973; H 0.9517 0.0002 0.3406; H 0.9424 0.0230 0.4570; H 0.7981 0.1451 0.3445; H 0.8333 0.0156 0.4240; H 0.8478 0.9941 0.3081; H 0.7940 0.3732 0.3076; H 0.9847 0.2094 0.5309"}, "gas": {"C11H23ClGeN2": {"search": "The learned potential OrbMol-v2 relaxed 24 shaken starts, with any groups turned, and no other isomer tried. DFT relaxed the shape that it has in the crystal's start, and the potential's lowest. The second ended lower, by 1.4 kJ/mol.", "dipole_D": 5.33, "structure_Å": "Ge -0.927 1.136 0.624; Cl 0.586 1.393 2.313; N 0.413 0.592 -0.814; N -0.697 -0.860 0.353; C 0.138 -0.714 -0.692; C 2.003 2.381 -1.191; C 0.002 2.107 -2.711; C -2.175 -1.560 2.134; C 0.226 -2.321 2.123; C 2.210 -1.820 -1.560; C 0.159 -3.214 -1.311; C 0.192 -1.500 -3.081; C 1.050 1.383 -1.856; C -0.991 -1.969 1.256; C 0.669 -1.801 -1.641; H 1.450 3.050 -0.513; H 2.508 2.997 -1.951; H 2.762 1.857 -0.592; H -0.690 1.396 -3.186; H 0.489 2.701 -3.500; H -0.591 2.792 -2.084; H -1.916 -0.684 2.752; H -2.446 -2.382 2.813; H -3.055 -1.310 1.522; H -0.006 -3.173 2.782; H 0.510 -1.457 2.740; H 1.096 -2.591 1.506; H 2.662 -0.856 -1.826; H 2.603 -2.584 -2.249; H 2.542 -2.075 -0.541; H 0.493 -3.567 -0.328; H 0.563 -3.908 -2.064; H -0.938 -3.272 -1.362; H 0.602 -0.572 -3.493; H -0.907 -1.437 -3.118; H 0.505 -2.325 -3.740; H 1.648 0.731 -2.512; H -1.299 -2.859 0.683"}}}, "run_times": ["r²SCAN single point on a molecule, to choose its spin, in VASP (38 atoms): 60 s on 16 vCPUs (AMD EPYC).", "rev-vdW-DF2 relaxation of a crystal and its cell in VASP (152 atoms): 633 s on 16 vCPUs (AMD EPYC).", "single points on a crystal, up to r²SCAN+rVV10, in VASP (152 atoms): 1,157 s on 16 vCPUs (AMD EPYC).", "single points on a crystal, up to PBE0, in VASP (152 atoms): 11,163 s on 16 vCPUs (Intel Xeon).", "rev-vdW-DF2 single point on a molecule in its crystal's shape, in VASP (38 atoms): 100 s on 16 vCPUs (AMD EPYC).", "a search of a molecule's shapes, with the learned potential OrbMol-v2 (38 atoms): 68 s on 8 vCPUs (AMD EPYC).", "rev-vdW-DF2 relaxation of a molecule in VASP, 2 runs (38 atoms): 402 to 482 s each on 16 vCPUs (AMD EPYC).", "single points on a molecule, up to r²SCAN+rVV10, in VASP (38 atoms): 291 s on 16 vCPUs (AMD EPYC).", "single points on a molecule, up to PBE0, in VASP (38 atoms): 313 s on 16 vCPUs (AMD EPYC)."]}